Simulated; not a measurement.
{"subject": "Diffusion of one S adatom on bare WC(0001), ending in W", "series": ["Adatoms on bare WC(0001), ending in W, in which the adatom changes", "S adatoms on bare faces of compounds and semiconductors, in which the substrate changes"], "substrate": "The cell has W₄₈C₃₆ and one adatom, in 10.07 × 10.07 Å at 120°, and is 24.0 Å high. The slab was cut from the bulk crystal, with 7 atomic layers, and W outermost on both sides. The lowest 3 are held at the bulk's places. Its lattice constants are r²SCAN+rVV10's. The clean slab was relaxed in each semilocal method, also from one random shake, which found nothing lower by over 0.02 eV.", "method": {"r²SCAN+rVV10": "Plane-wave PAW in the DFT code, with a cutoff of 450 eV (the middle of a smooth one), 3 × 3 k-points centred on Γ, Gaussian smearing of 0.15 eV extrapolated to zero, and a dipole correction. Sites and saddles were run without spin, unless a test of each found a lower magnetic state. Each site and saddle is converged to 0.03 eV/Å on DFT's own forces, and each saddle's DFT curvature along its path is negative or nearly zero, unless a doubt says otherwise. Forces had an SCF tolerance of 1e-6 eV an atom, which is looser than the default. Each energy had the default, and the program's search for lower electronic states.", "rev-vdW-DF2": "Converged in the same way in the same cell, with a cutoff of 420 eV. Its points began at r²SCAN+rVV10's, and it had no search of its own for other sites or paths.", "RPBE": "Converged in the same way in the same cell, with a cutoff of 420 eV. Its points began at r²SCAN+rVV10's, and it had no search of its own for other sites or paths.", "search": "The learned potential PET-MAD-S v1.6.0, corrected to this case's 15 r²SCAN+rVV10 points, proposed the structures. From 6 unlike places it found 2 sites and traced 2 paths between sites. Exchange with the surface's atoms isn't covered. Every energy here is DFT's, but which sites a saddle joins, and the stability of each point in other directions, rest on that corrected potential.", "left_out": "The energies have no zero-point or thermal part, and no spin–orbit coupling. The cell is neutral, and the surface has no defects but those named."}, "known_errors": ["Against 87 measured barriers on flat faces, mostly of metals, r²SCAN+rVV10's median error is 26% (0.08 eV), more often too high than too low, which misses our mark of 20%. Between cases that share an adatom or a substrate and differ by over 0.1 eV, it has the right order in 169 of 186 pairs, with a mean error of 47% of the mean difference. The measurements have errors too, and those of different laboratories sometimes differ severalfold. Only 9 of them aren't on metals (Ge(001), Si(001), TiO2(110), graphene), and there the median error is 31% (0.09 eV), or 26% in PBEsol.", "Against 26 measured adsorption energies of metal atoms, nearly all on metals, r²SCAN+rVV10's median error is 26% (0.53 eV; always guessing the measured median gives 15%), and it binds too strongly in 21. That misses our mark of 10%.", "A harder search from other starts, begun on another potential, was made for 19 random cases of this sort (4 slower ones, on the less symmetric faces above all, had not ended, and may do worse). It changed 1 of 18 barriers by over 0.03 eV (+0.12 eV), and 3 more had a value in only one of the searches. Rearranged structures are only met by chance, and it met one over 0.1 eV below the usual search's lowest in 4 of those cases. In one its lowest site was 0.1 eV (3%) lower.", "Thicker or wider slabs of this sort weren't tried with an adatom."], "meanings": "An adsorption energy is from the clean slab and the free atom, and is negative where the atom binds. A barrier for hopping is the highest saddle on the lowest route that was found from the adatom's lowest site to a copy of it, less that site's energy. A structure counts as rearranged, and not as a site, if an atom of the slab has left its place, or if the adatom lies over 2 Å below where it would touch the slab from above (by covalent radii).", "energies_eV": {"barrier for hopping, in the easiest direction": {"r²SCAN+rVV10": 0.85, "rev-vdW-DF2": 0.824, "RPBE": 0.768}, "adsorption energy": {"r²SCAN+rVV10": -6.849, "rev-vdW-DF2": -6.73, "RPBE": -6.049}}, "agreement_between_methods": ["The barrier for hopping spans 0.082 eV among these 3 methods, or 10% of their mean size.", "The adsorption energy spans 0.800 eV among these 3 methods, or 12% of their mean size.", "They agree on the sign of each energy that more than one of them gives."], "rates_per_second": {"about": "At 25, 100, 250 and 400 °C, for crossing one copy of that saddle from the site that its barrier counts from, by transition-state theory with no tunnelling or recrossing. Every method takes r²SCAN+rVV10's prefactors, which treat the adatom alone, on a held slab, as a quantum harmonic oscillator. The prefactors haven't been checked against measurements, and an error of 0.1 eV in a barrier changes a rate 49-fold at 25 °C and 5.6-fold at 400 °C.", "hopping, in the easiest direction": {"prefactor": "7.3e12, 7.2e12, 7.1e12, 7.0e12 (from vibrations of 7.3, 7.3 and 11.0 THz at the site, and 7.7 and 11.0 THz across the saddle)", "r²SCAN+rVV10": "3.1e-2, 2.4e1, 4.6e4, 3.0e6", "rev-vdW-DF2": "8.6e-2, 5.3e1, 8.2e4, 4.8e6", "RPBE": "7.6e-1, 3.0e2, 2.8e5, 1.2e7", "fastest_over_slowest": "24, 13, 6.2, 4.1"}}, "routes_in_r²SCAN+rVV10": {"barrier for hopping, in the easiest direction": "Routes of this height span the whole plane. On the corrected potential one of them has 2 moves, of 1.7 and 1.7 Å, and advances by (0.0, 2.9) Å."}, "sites_and_saddles_in_r²SCAN+rVV10": {"lowest site": {"nearest_neighbours_A": "3 W at 2.42", "height_over_the_clean_slab's_outermost_atom_A": 1.72, "most_displaced_atom_of_the_slab": "W, by 0.06 Å", "adatom's_Bader_charge_e": -0.89, "adatom's_Hirshfeld_moment_muB": 0.0, "change_in_the_work_function_eV": 0.04, "atoms_around_the_adatom_A": "S 0.00 0.00 0.00; W 0.86 -1.50 -1.69; W -1.73 0.00 -1.69; W 0.86 1.50 -1.69; C 0.00 0.00 -3.04; W -1.70 -2.94 -1.72; W 3.39 0.00 -1.72; W -1.70 2.94 -1.72"}, "saddle of the hop": {"energy_over_the_lowest_site_eV": 0.85, "nearest_neighbours_A": "2 W at 2.37, 1 W at 2.71", "height_over_the_clean_slab's_outermost_atom_A": 1.81, "most_displaced_atom_of_the_slab": "W, by 0.09 Å", "adatom's_Bader_charge_e": -0.91, "adatom's_Hirshfeld_moment_muB": 0.0, "change_in_the_work_function_eV": -0.15, "adatom's_rough_share_of_the_motion_along_the_path": 0.93, "atoms_around_the_adatom_A": "S 0.00 0.00 0.00; W -0.41 1.52 -1.77; W -0.41 -1.52 -1.77; W 2.05 0.00 -1.77; C -1.28 0.00 -3.13; W -3.02 0.00 -1.80; C 1.23 1.46 -3.16; C 1.23 -1.46 -3.16; W 2.08 2.94 -1.83; W 2.08 -2.94 -1.83"}, "other site 1": {"energy_over_the_lowest_site_eV": 0.793, "nearest_neighbours_A": "3 W at 2.44", "height_over_the_clean_slab's_outermost_atom_A": 1.81, "most_displaced_atom_of_the_slab": "W, by 0.05 Å", "adatom's_Bader_charge_e": -0.95, "adatom's_Hirshfeld_moment_muB": 0.0, "change_in_the_work_function_eV": 0.11, "atoms_around_the_adatom_A": "S 0.00 0.00 0.00; W -0.84 1.46 -1.77; W -0.84 -1.46 -1.77; W 1.69 0.00 -1.77; C -1.68 0.00 -3.14; C 0.84 1.45 -3.14; C 0.84 -1.45 -3.14; W -3.41 0.00 -1.82; W 1.70 2.95 -1.82; W 1.70 -2.95 -1.82"}}, "clean_surface": {"work_function_eV": {"r²SCAN+rVV10": 5.18, "rev-vdW-DF2": 5.11, "RPBE": 4.81}, "top_layer's_d_band_centre_from_the_Fermi_level_eV": {"r²SCAN+rVV10": {"W": 0.45}}}, "free_atom": {"moment_muB": {"r²SCAN+rVV10": 2.0, "rev-vdW-DF2": 2.0, "RPBE": 2.0}}, "run_times": ["r²SCAN+rVV10 relaxation of a clean slab (84 atoms): 477 s on 16 vCPUs (Intel Xeon).", "search for sites and paths on the learned potential PET-MAD-S v1.6.0 (85 atoms): 77 s on 8 vCPUs (Intel Xeon).", "r²SCAN+rVV10 single points that steer the search in the DFT code, 2 runs (85 atoms): 11 to 15 s each on one H100.", "search for sites and paths on the learned potential PET-MAD-S v1.6.0, corrected to the DFT points so far, 2 runs (85 atoms): 131 to 155 s each on 8 vCPUs (Intel Xeon).", "r²SCAN+rVV10 points that settle a minimum, and its search for lower states, in the DFT code, 2 runs (85 atoms): 50 to 79 s each on one H100.", "r²SCAN+rVV10 points that settle a saddle, and its search for lower states, in the DFT code (85 atoms): 87 s on one H100.", "r²SCAN+rVV10 single point of a clean slab, with the search for lower states, in the DFT code (84 atoms): 567 s on 16 vCPUs (AMD EPYC).", "r²SCAN+rVV10 states of a free atom in the DFT code (1 atoms): 236 s on 8 vCPUs (AMD EPYC).", "r²SCAN+rVV10 single points for the adatom's vibrations in the DFT code, 2 runs (85 atoms): 18 to 20 s each on one H100.", "rev-vdW-DF2 relaxation of a clean slab, 2 runs (84 atoms): 36 to 369 s each on 16 vCPUs (AMD EPYC).", "rev-vdW-DF2 single point of a clean slab, with the search for lower states, in the DFT code (84 atoms): 295 s on 16 vCPUs (AMD EPYC).", "rev-vdW-DF2 states of a free atom in the DFT code (1 atoms): 130 s on 8 vCPUs (AMD EPYC).", "rev-vdW-DF2 points that settle a minimum, and its search for lower states, in the DFT code (85 atoms): 29 s on one H100.", "rev-vdW-DF2 points that settle a saddle, and its search for lower states, in the DFT code (85 atoms): 41 s on one H100.", "RPBE relaxation of a clean slab, 2 runs (84 atoms): 22 to 275 s each on 16 vCPUs (AMD EPYC).", "RPBE single point of a clean slab, with the search for lower states, in the DFT code (84 atoms): 259 s on 16 vCPUs (AMD EPYC).", "RPBE states of a free atom in the DFT code (1 atoms): 31 s on 8 vCPUs (AMD EPYC).", "RPBE points that settle a minimum, and its search for lower states, in the DFT code (85 atoms): 28 s on one H100.", "RPBE points that settle a saddle, and its search for lower states, in the DFT code (85 atoms): 33 s on one H100."]}